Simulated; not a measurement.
{"formula": "K2PbCu(NO2)6", "space_group": "Fmmm", "property": "magnetic ground state among collinear orders", "method": {"name": "r²SCAN+U (U = 3 eV on Cu)", "program": "dft", "known_error": "It can choose the wrong order, or give one to a crystal that really has none, and on three antiferromagnets of divalent Cu in our tests, r²SCAN with a U made the strongest coupling 1.3 to 1.9 times the measured one. Its competing phases and elements may have used one too. Put on one zero, their energies agreed within 0.13 meV per atom in nine of ten, but about one magnetic run in fifty ended in another state."}, "notes": ["The moments are spins alone, and a site's is that within a sphere whose radius is about 0.4 of its atom's shortest bond.", "A label such as N1 counts that element's sites, in the structure's order.", "The values with spin–orbit coupling rest on a further run, with no atom moved and the spins started along c. All the others leave it out.", "In our tests on ten oxides and oxychlorides of divalent Cu, the gap in r²SCAN with a U missed measured ones by 0.4 eV on average, and was from 1.0 too narrow to 0.4 too wide.", "Where Cu is beyond divalent, the gap and the moments can be false: r²SCAN with a U gave both to LaCuO₃, whose films are paramagnetic metals (Wang et al., arXiv:2504.07369, 2025).", "With a U, an order of the d orbitals can distort a crystal far more than it really does."], "caution": "Some of these results are doubtful; see the notes after them.", "structure": {"cell": {"a": 10.472, "b": 10.504, "c": 10.992}, "sites": [["K", "8f", 0.25, 0.25, 0.25], ["Pb", "4a", 0, 0, 0], ["Cu", "4b", 0, 0, 0.5], ["N", "8g", 0.305, 0, 0], ["N", "8h", 0, 0.3047, 0], ["N", "8i", 0, 0, 0.2898], ["O", "16m", 0, 0.1014, 0.2302], ["O", "16n", 0.2446, 0, 0.0971], ["O", "16o", 0.1019, 0.2443, 0]], "relaxed_in": "r²SCAN+U (U = 3 eV on Cu)", "starting_structure": "a measured one from the Crystallography Open Database"}, "values": {"magnetic_order": "antiferromagnetic", "kind_of_order_is_decided_in_this_method": true, "net_moment_μB_per_formula_unit": 0.0, "site_moments_μB": {"Cu": [0.55, -0.55], "N1": [0.04, -0.04], "N2": [0.04, -0.04]}, "with_spin_orbit": {"sizes_of_spin_moments_μB": {"Cu": 0.55}}, "without_it_on_the_same_k_points": {"sizes_of_spin_moments_μB": {"Cu": 0.55}}, "list_of_orders": [{"order": "the ground state's order (spins opposed in half of the Cu–Cu pairs at 7.42 Å and half at 7.59 Å)", "energy_meV_per_magnetic_atom": -3.3}, {"order": "spins opposed in none of the Cu–Cu pairs at 7.42 Å and all at 7.59 Å", "energy_meV_per_magnetic_atom": -0.1}, {"order": "parallel spins", "energy_meV_per_magnetic_atom": 0}, {"order": "spins opposed in all of the Cu–Cu pairs at 7.42 Å and none at 7.59 Å", "energy_meV_per_magnetic_atom": 0.2}]}, "ground_state": {"method": "r²SCAN+U", "program": "dft", "energy_above_hull_meV_per_atom": 136}, "notes_on_the_results": {"notes": ["By their coarse meshes of k-points, the list's energies can be several meV off.", "The crystal's relaxation began in space group Fm-3 with 22 atoms in the primitive cell, and didn't keep that symmetry.", "Spins are opposed in half of the Cu–Cu pairs at 7.42 Å and in half at 7.60 Å. The spins form alternating (1 1 −1) layers, 6.1 Å apart. With its spins parallel, the net moment is 1.00 μB per formula unit, which counts the spin outside the spheres too.", "This is the lowest state found from six collinear starts. The list's distances and energies, per Cu, are from rougher runs with fewer k-points, on the structure relaxed from parallel spins. With the full k-points, and relaxed only where that promised a gain, this state lies 3.2 meV per Cu below parallel spins. Relaxing this order promised next to no gain, so its structure is the one to which the parallel start relaxed. The list leaves out further states, from +0.3 up.", "The electrons with a U may settle in several states, and this is the lowest that a search found in this cell. The orbitals with a U have less symmetry than the starting structure, and the atoms were free to follow. A run that starts from free atoms' orbitals, with high parallel spins, ends instead in a metal. That lies 3 meV per atom above the lowest state that a search of the orbitals finds, with both on a starting guess that a learned potential had relaxed and DFT hadn't."]}}